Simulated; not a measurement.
{"material": "amorphous SiO₂/largely crystalline HfO₂ with an oxide layer of U, at 10.9×10¹⁴ cations/cm²", "family": "thinner and thicker dipole layers between amorphous silica and largely crystalline hafnia", "design": {"dopant": "U", "codopant": null, "share": 50, "cations": 12}, "added_cations_1e14_per_cm2": {"U": 10.88}, "method": "Learned potentials made this structure. NEP89 quenched the two films, and PET-MAD relaxed them, and then, with every mass set to 25 u, melted the middle of the stack at 5000 K, held it at 3200 K for 4.5 ps, cooled it to 1400 K in 9 ps and then to 100 K, and relaxed it. r²SCAN at 500 eV (PAW, Γ point, dipole correction) then relaxed it for up to 12 steps, towards 0.12 eV/Å. Atoms tagged 0 stayed where the potentials put them, and those tagged 2 moved as one body. The undoped stacks' and crystalline oxides' values were calculated beforehand in the DFT code, with the same PAW files. A threshold shift is the vacuum step of a blank, which is the same stack with a layer of HfO₂, less this stack's. The blank's layer has as many cations as this one. What HSE06 adds to the blank is taken from a blank with eight. No cell was tested for whether bonds still join the silica to the hafnia.", "check_against_measurements": "At this dose the method failed its check. With La, Al and Y, mean shifts from the blank were 0.37 V off, where predicting no shift gives 0.29, though the three came out in the measured order. From the stack with no layer, which wasn't the check's zero, they were 0.20 V off. The measured values were interpolated or scaled from other doses, and the other elements and quantities are unchecked at this one. No measured shift was compared for U.", "limits": "There is no silicon channel, gate metal or fixed charge, and the layer was put at the interface by hand. The potentials have no explicit long-range electrostatics. PET-MAD's energies favour large dipoles more than r²SCAN's do, so it probably exaggerates differences between layers. The slab's free faces can set its gap. The melt's height is fixed by an assumed volume for each oxide, which the added thickness mostly repeats.", "note": "This is one small glass. Its step scatters from glass to glass by 0.6 to 1.2 V, depending on the layer, so only the mean of many is a prediction. A state's shares are as the DFT code divides it among the atoms, and another division would give other shares.", "zero_of_the_shifts": "The blank only adds HfO₂ to HfO₂, which should shift nothing, yet its vacuum step lies 0.41 ± 0.05 V from that of the stack with no layer, for an unknown cause. So the zero of these shifts is unsure by about that much, and those from the blank were mostly more negative than the measured ones. This layer's mean shift is negative from the blank and positive from the stack with no layer, so the calculation doesn't show which way it moves a threshold.", "threshold_shift_of_all_cells_V": {"mean": -0.301, "standard_error": 0.068, "cells": 117, "mean_from_the_stack_with_no_layer": 0.096}, "r2SCAN": {"vacuum_step_hafnia_less_silica_eV": -1.335, "slab_gap_eV": 1.324, "highest_filled_state_shares": {"O": 0.68, "Si": 0.0, "Hf": 0.0, "U": 0.31}, "lowest_empty_state_shares": {"O": 0.09, "Si": 0.0, "Hf": 0.0, "U": 0.9}, "threshold_shift_V": 0.267, "largest_force_left_eV_per_angstrom": 1.796, "dopants": {"U": {"effective_coordination_number": 4.0, "oxygen_bond_angstrom": 1.984, "share_of_its_oxygens_on_Si": 0.26, "share_of_its_oxygens_on_Hf": 0.36}}, "Si_O_Si_bridges": 41, "oxygens_on_one_Si": 14, "O_O_bonds": 0}, "structure_from_the_learned_potentials": {"cell_angstrom": [10.5, 10.5, 33.0], "elements": "O O Si O Si O Si O O O O Si O Si O O Si O O O O O O Si O O O O Si O O O Si Si Si O O Si O O Si O Si O O Si Si O O Si O Si Si O Si Si O O O O O O O O O O O Si O O Si Si Hf O O Hf O Hf Hf O O O O O O Hf O Hf O O O O O Hf Hf O Hf Hf O O Hf Hf O O Hf Hf Hf O O Hf O Hf O O O O O O Hf Hf O O O Hf O Hf O O O O O O O O O O O O Hf O O O Hf Hf U O O O U O O O O O O O U U O O O O U O U O U O O O O O O O U O U O O U O U O O O O O O U O O O", "tags": "111000110001001010101111110011110111101001001100010100001011100110110101222222112212222211212222122111211211212111222212121211211121111121121121111111111111111111111111111111111111111111111111", "positions_angstrom": [[6.551, 5.133, 10.511], [2.846, 2.876, 9.906], [10.288, 8.22, 13.255], [10.055, 2.446, 9.164], [4.059, 4.326, 6.214], [10.076, 6.903, 8.005], [1.986, 7.566, 11.394], [7.832, 2.892, 10.427], [9.13, 8.247, 6.127], [6.52, 6.773, 7.968], [8.006, 0.011, 6.059], [4.584, 9.334, 10.966], [5.602, 4.932, 6.148], [1.937, 6.441, 5.906], [1.236, 7.525, 9.948], [5.473, 0.71, 6.796], [5.627, 3.197, 14.137], [7.048, 4.171, 8.2], [4.748, 3.042, 12.77], [9.766, 10.467, 7.912], [8.971, 0.336, 10.366], [5.623, 8.433, 10.084], [5.159, 9.956, 12.346], [2.89, 1.223, 9.683], [7.567, 7.112, 18.175], [6.058, 1.679, 14.6], [3.003, 5.303, 5.368], [2.064, 6.485, 7.531], [9.118, 0.001, 11.952], [6.908, 4.109, 13.743], [9.176, 5.064, 10.448], [2.448, 4.975, 19.561], [3.913, 1.186, 6.64], [7.884, 6.008, 10.887], [6.667, 3.744, 9.688], [6.735, 8.549, 13.953], [9.227, 8.907, 12.222], [9.46, 9.825, 6.422], [3.836, 5.105, 10.278], [7.665, 1.368, 8.253], [1.809, 9.397, 6.163], [7.958, 7.373, 9.998], [6.841, 5.403, 7.145], [6.835, 9.361, 8.172], [5.9, 9.002, 18.678], [9.391, 3.433, 10.372], [6.793, 7.977, 9.027], [0.389, 10.054, 5.638], [3.007, 0.001, 5.93], [6.559, 5.705, 13.558], [3.948, 2.685, 5.921], [3.862, 3.93, 9.19], [1.074, 7.456, 8.366], [0.328, 6.162, 5.601], [9.141, 1.09, 8.928], [9.542, 6.713, 6.479], [10.033, 0.841, 22.001], [3.537, 4.511, 7.694], [5.236, 3.06, 9.431], [10.218, 9.066, 17.43], [6.24, 0.957, 18.022], [3.166, 1.264, 8.086], [1.465, 8.93, 7.726], [10.398, 3.056, 11.544], [3.999, 0.156, 10.179], [2.218, 7.992, 5.401], [10.482, 0.703, 12.522], [9.445, 8.814, 16.01], [8.254, 5.712, 6.365], [1.492, 0.912, 10.454], [6.946, 0.243, 7.302], [0.923, 1.78, 11.764], [9.852, 8.826, 27.195], [2.849, 2.329, 25.626], [8.098, 4.733, 27.622], [8.101, 0.919, 26.107], [9.847, 2.331, 25.624], [4.6, 0.919, 26.11], [4.613, 10.284, 22.146], [8.166, 8.854, 23.26], [2.849, 7.577, 25.61], [1.101, 9.971, 27.627], [9.002, 4.593, 15.592], [8.104, 9.975, 27.628], [9.851, 5.05, 25.807], [6.351, 8.828, 27.199], [6.349, 10.304, 25.818], [1.102, 6.165, 26.09], [5.08, 6.862, 17.245], [9.849, 6.176, 22.06], [4.597, 9.975, 27.633], [3.151, 1.53, 15.166], [9.856, 7.577, 25.607], [2.851, 3.582, 27.208], [6.35, 3.586, 27.203], [8.098, 2.289, 27.579], [2.904, 2.56, 23.521], [9.849, 3.584, 27.205], [9.852, 10.304, 25.811], [10.394, 1.388, 17.064], [4.334, 10.442, 17.975], [4.524, 5.341, 22.057], [4.602, 2.287, 27.583], [3.905, 7.633, 14.864], [6.487, 7.825, 23.466], [1.101, 0.918, 26.105], [1.254, 10.391, 22.064], [7.259, 3.868, 22.531], [1.1, 7.529, 27.566], [9.654, 7.597, 23.496], [1.101, 4.727, 27.623], [1.026, 5.074, 22.457], [4.673, 3.678, 23.328], [4.6, 1.138, 23.955], [6.351, 5.051, 25.802], [8.103, 7.535, 27.561], [6.346, 2.33, 25.623], [2.852, 5.048, 25.809], [2.844, 7.791, 23.441], [8.101, 6.168, 26.088], [4.482, 6.362, 23.878], [4.602, 4.732, 27.624], [8.034, 6.437, 24.068], [2.85, 8.826, 27.198], [2.623, 3.804, 21.833], [6.379, 7.455, 20.046], [1.096, 2.284, 27.58], [2.963, 1.202, 21.993], [2.721, 6.313, 22.045], [0.875, 8.818, 23.248], [6.352, 7.58, 25.609], [6.222, 1.154, 21.898], [1.224, 1.07, 23.928], [5.248, 9.648, 16.155], [2.735, 4.618, 14.029], [7.838, 0.511, 12.807], [4.604, 7.534, 27.561], [9.552, 5.085, 19.542], [6.315, 2.354, 23.5], [2.85, 10.302, 25.814], [1.665, 3.285, 17.946], [8.127, 1.539, 24.003], [4.601, 6.166, 26.088], [9.988, 2.174, 23.43], [3.194, 2.673, 19.951], [1.119, 3.618, 23.844], [4.54, 6.576, 20.131], [4.948, 5.725, 13.138], [6.529, 8.006, 16.688], [8.586, 7.816, 20.278], [6.258, 6.483, 21.993], [7.734, 2.548, 20.065], [10.246, 9.123, 14.65], [3.95, 2.068, 17.979], [1.498, 6.532, 15.324], [8.734, 0.133, 19.271], [6.935, 0.751, 19.808], [9.789, 7.178, 18.92], [0.563, 6.348, 17.745], [4.508, 0.483, 19.975], [1.12, 6.389, 24.007], [1.007, 7.302, 19.978], [10.465, 5.566, 15.398], [3.155, 8.407, 18.34], [2.78, 6.655, 18.87], [0.799, 9.874, 20.028], [3.255, 4.381, 12.193], [10.0, 6.681, 13.571], [6.442, 6.343, 15.064], [6.064, 9.007, 21.38], [3.158, 5.209, 16.966], [1.49, 1.897, 19.997], [9.977, 3.602, 21.942], [4.811, 3.879, 15.38], [0.341, 0.412, 18.509], [7.595, 6.302, 12.459], [2.382, 2.586, 16.414], [9.057, 7.251, 16.139], [1.216, 8.414, 12.519], [4.031, 5.893, 15.341], [4.694, 8.908, 23.667], [8.337, 4.519, 20.974], [3.407, 8.267, 11.227], [7.966, 9.558, 16.073], [2.288, 0.298, 17.682], [0.937, 3.542, 15.418], [2.043, 6.018, 11.908], [4.753, 3.598, 20.387], [6.332, 10.289, 14.089], [2.957, 9.116, 21.848], [2.15, 2.519, 12.472], [6.968, 5.367, 19.92]]}, "structure_after_r2SCAN": {"cell_angstrom": [10.5, 10.5, 33.0], "elements": "O O Si O Si O Si O O O O Si O Si O O Si O O O O O O Si O O O O Si O O O Si Si Si O O Si O O Si O Si O O Si Si O O Si O Si Si O Si Si O O O O O O O O O O O Si O O Si Si Hf O O Hf O Hf Hf O O O O O O Hf O Hf O O O O O Hf Hf O Hf Hf O O Hf Hf O O Hf Hf Hf O O Hf O Hf O O O O O O Hf Hf O O O Hf O Hf O O O O O O O O O O O O Hf O O O Hf Hf U O O O U O O O O O O O U U O O O O U O U O U O O O O O O O U O U O O U O U O O O O O O U O O O", "tags": "111000110001001010101111110011110111101001001100010100001011100110110101222222112212222211212222122111211211212111222212121211211121111121121121111111111111111111111111111111111111111111111111", "positions_angstrom": [[6.604, 5.166, 10.518], [2.884, 2.918, 9.904], [10.523, 8.29, 13.269], [10.055, 2.446, 9.164], [4.059, 4.326, 6.214], [10.076, 6.903, 8.005], [2.039, 7.582, 11.333], [7.857, 2.916, 10.438], [9.13, 8.247, 6.127], [6.52, 6.773, 7.968], [8.006, 0.011, 6.059], [4.608, 9.333, 10.906], [5.602, 4.932, 6.148], [1.937, 6.441, 5.906], [1.217, 7.49, 9.944], [5.473, 0.71, 6.796], [5.669, 3.204, 14.191], [7.048, 4.171, 8.2], [4.808, 3.067, 12.796], [9.766, 10.467, 7.912], [8.987, 0.364, 10.402], [5.644, 8.428, 10.067], [5.238, 9.821, 12.319], [2.923, 1.266, 9.696], [8.095, 6.713, 18.086], [6.119, 1.69, 14.634], [3.003, 5.303, 5.368], [2.064, 6.485, 7.531], [9.162, 0.042, 11.996], [6.987, 4.044, 13.767], [9.221, 5.084, 10.342], [3.429, 4.804, 19.818], [3.913, 1.186, 6.64], [7.96, 6.025, 10.854], [6.695, 3.77, 9.701], [7.15, 8.694, 14.259], [9.385, 8.969, 12.327], [9.46, 9.825, 6.422], [3.905, 5.157, 10.256], [7.665, 1.368, 8.253], [1.809, 9.397, 6.163], [7.98, 7.404, 9.992], [6.841, 5.403, 7.145], [6.835, 9.361, 8.172], [6.883, 8.84, 18.664], [9.414, 3.455, 10.342], [6.793, 7.977, 9.027], [0.389, 10.054, 5.638], [3.007, 0.001, 5.93], [6.75, 5.646, 13.541], [3.948, 2.685, 5.921], [3.904, 3.959, 9.184], [1.074, 7.456, 8.366], [0.328, 6.162, 5.601], [9.141, 1.09, 8.928], [9.542, 6.713, 6.479], [11.238, 0.639, 22.158], [3.537, 4.511, 7.694], [5.263, 3.08, 9.466], [11.095, 8.63, 17.451], [7.281, 0.881, 18.283], [3.166, 1.264, 8.086], [1.465, 8.93, 7.726], [10.423, 3.134, 11.522], [4.046, 0.209, 10.211], [2.218, 7.992, 5.401], [10.487, 0.823, 12.562], [10.181, 8.545, 16.128], [8.254, 5.712, 6.365], [1.547, 0.979, 10.516], [6.946, 0.243, 7.302], [0.951, 1.88, 11.796], [11.02, 8.528, 27.375], [4.016, 2.031, 25.806], [9.265, 4.435, 27.802], [9.268, 0.621, 26.286], [11.014, 2.033, 25.803], [5.767, 0.621, 26.29], [5.746, 10.047, 22.287], [9.322, 8.552, 23.376], [4.016, 7.279, 25.79], [2.268, 9.673, 27.807], [9.696, 4.231, 14.614], [9.271, 9.677, 27.808], [11.018, 4.752, 25.987], [7.518, 8.53, 27.379], [7.516, 10.006, 25.997], [2.269, 5.867, 26.27], [5.556, 7.116, 17.103], [11.102, 6.045, 22.162], [5.764, 9.677, 27.812], [3.412, 1.174, 15.12], [11.023, 7.279, 25.787], [4.018, 3.284, 27.388], [7.517, 3.288, 27.383], [9.266, 1.991, 27.759], [3.986, 2.248, 23.692], [11.016, 3.286, 27.385], [11.019, 10.006, 25.991], [11.452, 1.061, 17.376], [5.276, 10.248, 18.219], [5.807, 5.004, 22.221], [5.769, 1.989, 27.763], [4.357, 7.835, 14.755], [7.682, 7.504, 23.68], [2.268, 0.62, 26.285], [2.401, 10.096, 22.261], [7.939, 3.81, 22.589], [2.268, 7.231, 27.745], [10.85, 7.345, 23.669], [2.268, 4.429, 27.803], [2.159, 4.791, 22.623], [5.674, 3.403, 23.547], [5.755, 0.863, 24.12], [7.518, 4.753, 25.982], [9.27, 7.237, 27.741], [7.513, 2.032, 25.803], [4.02, 4.75, 25.989], [4.053, 7.474, 23.603], [9.268, 5.87, 26.268], [5.705, 6.065, 24.036], [5.769, 4.434, 27.804], [9.221, 6.122, 24.211], [4.017, 8.528, 27.378], [3.626, 3.45, 21.963], [7.44, 7.331, 20.058], [2.263, 1.986, 27.76], [4.058, 0.904, 22.151], [3.94, 6.03, 22.144], [2.068, 8.531, 23.479], [7.52, 7.282, 25.789], [7.319, 0.976, 22.072], [2.374, 0.764, 24.14], [5.959, 9.77, 16.266], [2.877, 4.822, 13.988], [7.825, 0.421, 12.87], [5.771, 7.236, 27.741], [10.726, 4.68, 19.888], [7.401, 2.15, 23.688], [4.018, 10.004, 25.994], [2.75, 3.198, 18.047], [9.238, 1.356, 24.139], [5.768, 5.868, 26.268], [11.129, 1.889, 23.643], [4.203, 2.488, 20.04], [2.247, 3.337, 24.034], [5.722, 6.231, 20.145], [5.128, 5.744, 13.155], [7.236, 7.882, 16.623], [9.594, 7.492, 19.996], [7.371, 6.383, 22.038], [8.854, 2.366, 20.321], [10.678, 9.084, 14.705], [4.834, 1.788, 18.116], [1.922, 6.619, 15.439], [9.816, -0.082, 19.482], [7.972, 0.611, 20.016], [10.37, 6.486, 18.569], [0.537, 5.238, 17.384], [5.582, 0.345, 20.176], [2.33, 6.079, 24.164], [1.821, 6.931, 19.288], [11.085, 5.329, 15.007], [4.26, 8.365, 19.012], [3.807, 6.568, 19.35], [1.891, 9.437, 20.319], [3.403, 4.472, 12.194], [10.334, 6.719, 13.505], [6.757, 6.3, 15.03], [7.222, 8.967, 21.283], [3.636, 5.631, 17.183], [2.569, 1.546, 20.01], [10.908, 3.45, 22.342], [4.827, 3.847, 15.431], [1.353, -0.104, 18.75], [7.78, 6.26, 12.45], [2.994, 2.231, 16.507], [9.65, 7.0, 16.102], [1.39, 8.532, 12.443], [4.212, 6.147, 15.444], [5.923, 8.62, 23.759], [9.394, 4.346, 21.23], [3.446, 8.258, 11.07], [8.729, 9.268, 16.489], [3.234, -0.096, 17.838], [1.64, 3.502, 15.646], [2.121, 6.054, 11.898], [5.788, 3.398, 20.541], [6.249, 10.268, 14.106], [4.12, 8.813, 22.032], [2.152, 2.688, 12.497], [8.203, 5.177, 19.997]]}, "run_times": ["melt and quench of 2 cells with the learned potential PET-MAD, 64 runs (192 atoms): 3,184 to 7,906 s each on 4 vCPUs (AMD EPYC, Intel Xeon).", "r²SCAN relaxation, 128 runs (192 atoms): 1,016 to 10,690 s each on 16 vCPUs (AMD EPYC, Intel Xeon).", "HSE06 single point, 4 runs (192 atoms): 844 to 1,442 s each on 16 vCPUs (AMD EPYC)."]}